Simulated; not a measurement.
{"fragment": "cyclo[CH(SiCl)CHCHCHCH]", "formula": "SiC5H5Cl", "face": "δ-Ni₂Si(100)", "about": "Part of a network of reactions for the thermal atomic layer deposition of Ni2Si on itself. The slab was cut from the crystal at rev-vdW-DF2's lattice (a = 5.016, b = 3.715, c = 7.040 Å), and is 6.9 Å thick, with its lowest 44% of atoms held and Ni outermost. In rev-vdW-DF2 it had the lowest surface energy, by only 1 to 3%, of 57 endings of 9 low-index faces that aren't polar, each in its smallest cell, at chemical potentials midway between those of the film's equilibria with its two neighbouring solids. In rev-vdW-DF2's tests of this slab with Cl, CO and an adatom, a finer k-mesh than the energies' moved an energy of adsorption by up to 0.007 eV (0.5%), a wider cell (where the site was the same) by 0.009 eV (0.7%), and more held layers by 0.07 eV (5.0%), where the percentages are of those energies' mean size. The film is taken to be this form of the crystal, though it may grow in another, or be amorphous.", "method": "Plane-wave PAW DFT. rev-vdW-DF2 made the structures and vibrations, from starts that learned potentials proposed, and r²SCAN+rVV10, optB88-vdW and RPBE are single points on those structures. optB88-vdW is close kin to rev-vdW-DF2, so their agreement shows little, and RPBE has no dispersion, so it binds large fragments too weakly. A star marks what is adsorbed. Each fragment is alone in its cell on a clean face, where a film that grows is crowded and rough. Energies are electronic, with no zero-point energy unless they say so. The slab is Ni48Si24, with its lowest 32 atoms held, in a cell of 1.05 nm² by 22.5 Å, with a dipole correction. Its k-mesh is 2×2 shifted for structures and 3×3 for energies, which are extrapolated from a Gaussian smearing of 0.2 eV. Each energy had a search for lower electronic states. rev-vdW-DF2's also tested for a magnet, and the other methods have spin only where it found one. Free molecules and solids were relaxed in rev-vdW-DF2 too, in cells and meshes of their own, and each method has one cutoff for them and the slab. Atoms count as bonded within 1.22 times the sum of their covalent radii plus 0.1 Å, and hollows of different stacking aren't told apart. Wavenumbers are with the slab held still, so by the reduced mass the stretch of a bond to one of its atoms is too low, by up to about half where that atom is much the lighter.", "search": "The learned potential PET-MAD relaxed 112 starts, which were made by docking it at random sites. It then tried 96 changes to the lowest. Another learned potential relaxed 144 more starts. DFT relaxed 5 of the proposed structures.", "known_errors": ["Against 9 binding energies of H, O and small molecules on Ru, Rh and Ir, derived from measurements, the mean absolute error was 0.33 eV (29% of the mean size) in rev-vdW-DF2, 0.49 (43%) in r²SCAN+rVV10, 0.33 (29%) in optB88-vdW and 0.29 (25%) in RPBE. In rev-vdW-DF2, all of them were too strong. RPBE's error is mostly that of NH₃ and two alkanes, which it binds too weakly or not at all. In rev-vdW-DF2, 7 differences between them of over 0.2 eV (0.61 on average) were 25% off, and 100% had the right sign. So rev-vdW-DF2 missed our pass mark (0.2 eV and 25%, with differences under 50% off and 85% right in sign). Trends between faces are barely tested. No measured case had a halogen, a precursor or a large ligand, or was on Mo or a compound.", "A random 75 early fragments were searched again, about three times as hard and from another seed. In rev-vdW-DF2 that found a state over 0.1 eV lower (3% of a mean formation energy) in 6 of them, by at most 0.8 eV. The larger ones among them had had about 50 to 65 starts on PET-MAD, where later ones have 112."], "first_starts_that_became_something_else_on_PET-MAD": {"[Cl][Si]1[CH]2[CH][CH][CH][CH]21*": 30, "cyclo[CH(Si)CHCHCHCH]* + Cl*": 10, "(Cp)* + SiCl*": 1, "[CH]12[CH]3[CH]4[CH]5[CH]1[Si]2345* + Cl*": 1, "others": 2}, "formation_energy_eV": {"reaction": "HCl(g) + SiH4(g) + 5 CH4(g) → cyclo[CH(SiCl)CHCHCHCH]* + 10 H2(g)", "rev-vdW-DF2": 2.55, "r²SCAN+rVV10": 3.02, "optB88-vdW": 2.75, "RPBE": 4.78, "range": "2.23 eV, 68% of their mean size (0.47 eV without RPBE)", "signs": "agree"}, "in_rev-vdW-DF2": {"bonded": "Si to 3 Ni and 3 Si; C to 1 Ni (×4)", "bonds_to_the_slab_Å": {"Si2–Ni(s)": [2.33, 2.34, 2.81], "Si2–Si(s)": [2.65, 2.93, 2.93], "C5–Ni(s)": [2.1], "C7–Ni(s)": [2.09], "C9–Ni(s)": [2.09], "C11–Ni(s)": [2.1]}, "own_bonds_Å": {"Cl1–Si2": 2.17, "Si2–C3": 1.99, "C3–C5": 1.52, "C5–C7": 1.42, "C7–C9": 1.48, "C3–C11": 1.52, "C9–C11": 1.42}, "bader_charge_e": -0.1, "bader_charges_e": {"Cl1": -0.73, "Si2": 1.38, "C3": -0.54, "C5": -0.14, "C7": -0.11, "C9": -0.11, "C11": -0.13}, "work_function_eV": {"clean": 4.95, "with_it": 4.64}, "d_band_centre_of_the_bonded_atoms_when_clean_eV": -1.52, "largest_move_of_a_slab_atom_Å": 0.23, "wavenumbers_cm-1": "46 95 117 147 185 198 253 272 349 352 383 404 559 641 736 743 758 764 861 888 913 960 964 1045 1046 1052 1164 1229 1295 1318 1372 2887 3066 3070 3085 3095", "poses_and_their_eV_above_it_on_the_structures_mesh": [["Si to 3 Ni and 3 Si; C to 1 Ni (×4)", 0.0], ["Si to 2 Ni and 1 Si; C to 1 Ni (×4)", 0.11], ["Si to 2 Ni and 1 Si; C to 1 Ni (×4)", 0.19], ["Cl to 1 Ni; Si to 2 Ni and 1 Si; C to 1 Ni (×4)", 0.39]], "structure_Å": "Cl1 0.00 0.00 2.58; Si2 0.91 0.95 0.86; C3 2.10 2.20 1.85; H4 1.81 1.90 2.87; C5 3.61 2.06 1.79; H6 4.08 1.16 2.19; C7 4.20 3.35 1.90; H8 5.17 3.55 2.36; C9 3.13 4.37 1.90; H10 3.27 5.35 2.36; C11 1.87 3.71 1.79; H12 0.95 4.12 2.19; Ni(s) 1.17 1.23 -1.92; Si(s) -0.52 -0.56 -0.79; Si(s) 0.65 3.41 -0.71; Si(s) 3.38 0.83 -0.71; Ni(s) -0.83 1.69 -0.51; Ni(s) 1.74 -0.75 -0.51; Ni(s) 4.75 2.49 0.08; Ni(s) 2.24 4.87 0.08"}, "doubts": ["Some of these results are doubtful; see the notes after them."], "notes_on_the_results": {"doubts": ["In DFT 1 of its 5 starts didn't stay whole, and the lowest of those became cyclo[CH(Si)CHCHCHCH]* + Cl*, so this minimum may be a high and short-lived one, whose energy is no guide to how strongly the face binds it."]}, "run_times": ["a search for a fragment's poses with the learned potential PET-MAD (84 atoms): 729 s on 16 vCPUs (AMD EPYC).", "relaxations with a learned potential, and not DFT (84 atoms): 22 s on one shared H100.", "rev-vdW-DF2 relaxation of a slab, 6 runs (72 to 84 atoms): 23 to 100 s each on 16 vCPUs (AMD EPYC).", "rev-vdW-DF2 single point on a slab, with a search for lower electronic states, 3 runs (72 to 84 atoms): 21 to 201 s each on 16 vCPUs (AMD EPYC).", "r²SCAN+rVV10 single point on a slab, with a search for lower electronic states, 2 runs (72 to 84 atoms): 89 to 119 s each on 16 vCPUs (AMD EPYC).", "optB88-vdW single point on a slab, with a search for lower electronic states, 2 runs (72 to 84 atoms): 32 to 58 s each on 16 vCPUs (AMD EPYC).", "RPBE single point on a slab, with a search for lower electronic states, 2 runs (72 to 84 atoms): 26 to 57 s each on 16 vCPUs (AMD EPYC).", "rev-vdW-DF2 force constants of an adsorbate by finite differences in the DFT code, 2 runs (84 atoms): 378 to 555 s each on 16 vCPUs (AMD EPYC)."]}